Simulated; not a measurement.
{"formula": "AgMgVO4", "space_group": "I-4", "property": "spin–orbit splittings at the band edges", "method": {"name": "r²SCAN with spin–orbit coupling", "program": "dft", "known_error": "In our tests on 11 semiconductors with no atom heavier than tellurium, r²SCAN's split-off energies were typically 5% under the measured ones (in Carrier and Wei, arXiv:cond-mat/0403409), while its gaps are usually too narrow, and its spin splittings have had only one test against measurement (Sakano et al., arXiv:1205.3005)."}, "notes": ["The bands, and so the gap, were made self-consistent with spin–orbit coupling, with no atom moved.", "Coordinates of k are in the reciprocal axes of the conventional cell.", "The remaining notes are on the crystal's structure and ground state.", "r²SCAN puts Cu's and Ag's filled d levels too high, so such a compound's gap is typically 0.8 to 1.5 eV too narrow, and can close."], "caution": "The crystal's structure or ground state is in some doubt; see the notes after the results.", "structure": {"cell": {"a": 5.138, "c": 8.189}, "sites": [["Ag", "2a", 0, 0, 0], ["Mg", "2b", 0, 0, 0.5], ["V", "2c", 0, 0.5, 0.25], ["O", "8g", 0.157, 0.2772, 0.3706]], "relaxed_in": "r²SCAN", "starting_structure": "a calculated one from the Alexandria database"}, "values": {"r²SCAN_gap_without_the_coupling_eV": 2.84, "r²SCAN_gap_with_the_coupling_eV": 2.78, "valence_top_at": "near k = (0.25, 0.08, 1)", "conduction_bottom_at": "zone-boundary point k = (0, 0, 1)", "valence_spin_splitting_meV": 48, "conduction_spin_splitting_meV": 0, "conduction_spin_splitting_coefficient_α_eV_Å": "under 0.05"}, "ground_state": {"method": "r²SCAN", "program": "dft", "energy_above_hull_meV_per_atom": 62, "magnetic_order": "none"}, "notes_on_the_results": {"notes": ["Without the coupling, neither edge is a threefold level that lies clear of the other bands, so no split-off energy is given.", "Spins at the valence edge: the band's two branches lie 48 meV apart. The edge is a valley away from the k-points at which time reversal makes them meet, so it has no linear coefficient. Of such points the band comes nearest to the edge at the zone-boundary point k = (0, 0, 1), 58 meV lower, near which its branches part by 2αk, with α of 0.14 eV Å across [0 0 1] and next to nothing along it.", "Spins at the conduction edge: the band's two branches lie within 1 meV of each other. Near the zone-boundary point k = (0, 0, 1) they have no splitting that is linear in k, or one with a coefficient under 0.05 eV Å. The fit gives about 0.007, which is too small to be resolved here.", "The remaining notes are on the crystal's structure and ground state.", "Another structure of this formula, one from the Materials Project in space group Pnma, lies 51 meV per atom below the crystal."]}, "run_times": {"this_property": ["r²SCAN+SOC single point with band energies (7 atoms, 5×5×5 k-mesh, with a search for the band edges over many further k-points): 10 s on 16 vCPUs (AMD EPYC)."]}}